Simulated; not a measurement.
{"formula": "Cu4TeS3", "space_group": "Pmn2_1", "property": "orbital make-up of the electronic states", "method": {"name": "r²SCAN, with Löwdin's projections of the states", "program": "our DFT code", "known_error": "In our tests on 61 crystals, our DFT code and VASP agreed within 0.05 eV on a centre and 1 point on a share nine times in ten, but another choice of orbitals often changes a share by 10 to 60% of itself, and typically moves a centre by 0.1 eV, or by 0.3 for an early metal's d and 0.7 for a metal's p."}, "notes": ["Our DFT code projects the states on free atoms' orbitals, made orthogonal by Löwdin's method, and our own script averages over energy, so counts and shares are approximate.", "A shell's centre is the mean energy of the middle 80% of its filled states, over all its element's atoms, and its marks are the means around their 10% and 90% points. Its count includes its share of the bonds, so a formally empty shell has one too.", "Energies are from the Fermi level, and states are counted down to −12 eV, or −17 for Te 5s, Te 5p and S 3p. A shell may have gaps between its marks, so its centre is a mean and needn't be a level. Weight in a distant band can pull a mark far out, and the centre too.", "Densities of states are of both spins, and are converged to about 5%, except beside narrow peaks and in dips. Those at the Fermi level are averaged over about 0.1 eV, so beside a steep edge they take in its tail.", "The rest of the states lies in shells that aren't named, such as most elements' outer s, or in no orbital, as between the atoms. Most metals' empty p shells aren't projected on, so their neighbours' counts and shares take in part of that weight.", "These states are calculated without spin–orbit coupling, which would split Te 5p."], "values": {"filled_shells": {"Cu 3d": {"electrons_per_atom": 9.6, "centre_eV": -2.71, "lower_mark_eV": -4.3, "upper_mark_eV": -1.2}, "Te 5s": {"electrons_per_atom": 1.8, "centre_eV": -11.37, "lower_mark_eV": -11.5, "upper_mark_eV": -7.6}, "Te 5p": {"electrons_per_atom": 4.4, "centre_eV": -2.77, "lower_mark_eV": -5.2, "upper_mark_eV": -0.3}, "S 3p": {"electrons_per_atom": 4.9, "centre_eV": -3.61, "lower_mark_eV": -5.5, "upper_mark_eV": -0.6}}, "states_at_the_fermi_level_per_eV_per_atom": 0.69, "mean_states_per_eV_per_atom_in_ranges_from_the_fermi_level": {"−1.5 to 0 eV": 0.92, "−0.3 to 0 eV": 0.86, "0 to 0.3 eV": 0.61, "0 to 1.5 eV": 0.33}, "shares_at_the_fermi_level_percent": {"S 3p": 36, "Cu 3d": 35, "Te 5p": 24, "the rest": 5}, "states_at_the_fermi_level_per_eV_per_atom_of_its_element": {"Cu 3d": 0.48, "Te 5s": 0.011, "Te 5p": 1.33, "S 3p": 0.67}}, "structure": {"cell": {"a": 7.416, "b": 6.344, "c": 6.414}, "sites": [["Cu", "2a", 0, 0.1634, 0], ["Cu", "2a", 0, 0.7925, 0.459], ["Cu", "4b", 0.2234, 0.6483, 0.9584], ["Te", "2a", 0, 0.1621, 0.6078], ["S", "2a", 0, 0.8269, 0.1129], ["S", "4b", 0.2495, 0.3307, 0.1105]], "relaxed_in": "r²SCAN", "starting_structure": "a calculated one from the Alexandria database"}, "ground_state": {"method": "r²SCAN", "program": "our DFT code", "energy_above_hull_meV_per_atom": 36, "magnetic_order": "none"}, "notes_on_the_results": {"notes": ["Within 1.5 eV of the Fermi level the density of states, per eV and atom and averaged over about 0.1 eV, is highest (1.04) at −0.80 eV. It stays above half of that from −2.98 to +0.53 eV, which reaches beyond those 1.5 eV. Within 1.5 eV of the Fermi level it is lowest (0.000) at the upper end of that range."]}, "run_times": {"this_property": ["Our DFT code, r²SCAN single point with density of states (16 atoms, 180 k-points, 990-point k-mesh for the density of states): 89 s on 16 vCPUs (AMD EPYC)."]}}